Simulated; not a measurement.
{"material": "amorphous SiO₂/largely crystalline HfO₂ with an oxide layer of 50% Sr and 50% Zr, at 10.9×10¹⁴ cations/cm²", "family": "thinner and thicker dipole layers between amorphous silica and largely crystalline hafnia", "design": {"dopant": "Zr", "codopant": "Sr", "share": 50, "cations": 12}, "added_cations_1e14_per_cm2": {"Sr": 5.44, "Zr": 5.44}, "method": "Learned potentials made this structure. NEP89 quenched the two films, and PET-MAD relaxed them, and then, with every mass set to 25 u, melted the middle of the stack at 5000 K, held it at 3200 K for 4.5 ps, cooled it to 1400 K in 9 ps and then to 100 K, and relaxed it. r²SCAN at 500 eV (PAW, Γ point, dipole correction) then relaxed it for up to 12 steps, towards 0.12 eV/Å. Atoms tagged 0 stayed where the potentials put them, and those tagged 2 moved as one body. The undoped stacks' and crystalline oxides' values were calculated beforehand in the DFT code, with the same PAW files. A threshold shift is the vacuum step of a blank, which is the same stack with a layer of HfO₂, less this stack's. The blank's layer has as many cations as this one. What HSE06 adds to the blank is taken from a blank with eight. No cell was tested for whether bonds still join the silica to the hafnia.", "check_against_measurements": "At this dose the method failed its check. With La, Al and Y, mean shifts from the blank were 0.37 V off, where predicting no shift gives 0.29, though the three came out in the measured order. From the stack with no layer, which wasn't the check's zero, they were 0.20 V off. The measured values were interpolated or scaled from other doses, and the other elements and quantities are unchecked at this one. Measured with Sr alone, in other stacks: the most negative of five caps of unknown dose (Kirsch et al., Applied Physics Letters, 2008), whose shifts were 0.25 to 0.6 V in size (Sivasubramani et al., VLSI Symposium 2007). No measured shift was compared for Zr.", "limits": "There is no silicon channel, gate metal or fixed charge, and the layer was put at the interface by hand. The potentials have no explicit long-range electrostatics. PET-MAD's energies favour large dipoles more than r²SCAN's do, so it probably exaggerates differences between layers. The slab's free faces can set its gap. The melt's height is fixed by an assumed volume for each oxide, which the added thickness mostly repeats.", "note": "This is one small glass. Its step scatters from glass to glass by 0.6 to 1.2 V, depending on the layer, so only the mean of many is a prediction. A state's shares are as the DFT code divides it among the atoms, and another division would give other shares.", "zero_of_the_shifts": "The blank only adds HfO₂ to HfO₂, which should shift nothing, yet its vacuum step lies 0.41 ± 0.05 V from that of the stack with no layer, for an unknown cause. So the zero of these shifts is unsure by about that much, and those from the blank were mostly more negative than the measured ones.", "threshold_shift_of_all_cells_V": {"mean": -0.906, "standard_error": 0.074, "cells": 127, "mean_from_the_stack_with_no_layer": -0.501}, "r2SCAN": {"vacuum_step_hafnia_less_silica_eV": -0.783, "slab_gap_eV": 3.91, "highest_filled_state_shares": {"O": 0.94, "Si": 0.01, "Hf": 0.02, "Zr": 0.01, "Sr": 0.02}, "lowest_empty_state_shares": {"O": 0.36, "Si": 0.01, "Hf": 0.07, "Zr": 0.55, "Sr": 0.02}, "threshold_shift_V": -0.944, "largest_force_left_eV_per_angstrom": 0.722, "dopants": {"Sr": {"effective_coordination_number": 5.43, "oxygen_bond_angstrom": 2.508, "share_of_its_oxygens_on_Si": 0.33, "share_of_its_oxygens_on_Hf": 0.48}, "Zr": {"effective_coordination_number": 4.76, "oxygen_bond_angstrom": 2.056, "share_of_its_oxygens_on_Si": 0.36, "share_of_its_oxygens_on_Hf": 0.44}}, "Si_O_Si_bridges": 42, "oxygens_on_one_Si": 12, "O_O_bonds": 0}, "structure_from_the_learned_potentials": {"cell_angstrom": [10.5, 10.5, 30.0], "elements": "O O O Si O Si Si Si Si O O O Si O O Si O O Si O Si O O Si O Si O Si O Si O O O O O Si O O Si O Si O O O O O O Si O O O O O O O Si O Si Si Si Si O Si O O O O O Si O O O O Hf O Hf Hf O O O O O O O O O Hf Hf O O O Hf O Hf O O O O Hf O Hf O O O Hf O Hf Hf O O O O Hf Hf Hf O Hf Hf O Hf O O O Hf Hf Hf O O O Hf O Hf O O O O O O O O Hf O O O O O O Zr Sr O Sr O Zr O Sr O Zr O Sr O Sr O Sr O O O O O Zr O Zr O Zr O", "tags": "101001111001011111000011000010001111110101010010000100011110101101010100221221221222211121211122222122112111212212211112111122121221112121111222111111111111111111111111111111", "positions_angstrom": [[6.48, 4.773, 11.737], [8.64, 5.703, 7.546], [1.98, 9.749, 9.253], [5.654, 4.928, 6.736], [6.681, 10.021, 8.846], [5.377, 0.409, 8.736], [9.335, 9.536, 13.455], [3.063, 6.808, 11.214], [1.718, 4.896, 9.279], [6.353, 4.644, 8.182], [8.553, 8.902, 7.428], [1.722, 7.338, 11.889], [1.719, 0.686, 8.527], [8.761, 3.752, 12.562], [8.743, 6.11, 11.525], [8.903, 0.821, 11.022], [4.329, 9.736, 8.282], [9.839, 2.045, 10.617], [2.967, 1.622, 5.958], [2.766, 3.223, 5.647], [8.082, 9.222, 8.925], [2.188, 3.916, 8.016], [7.794, 7.946, 9.934], [0.843, 2.533, 10.834], [8.873, 7.211, 5.399], [7.969, 4.474, 8.393], [9.904, 9.843, 5.387], [2.728, 4.519, 6.6], [9.044, 8.403, 12.299], [0.227, 0.651, 5.928], [0.451, 7.987, 6.768], [4.494, 1.259, 5.464], [6.613, 3.706, 14.185], [7.409, 1.436, 11.146], [8.342, 4.219, 9.903], [3.236, 8.746, 8.942], [0.86, 4.084, 10.373], [6.651, 7.374, 12.506], [8.563, 2.838, 6.005], [4.178, 3.897, 13.805], [8.208, 5.837, 5.975], [5.006, 0.959, 10.242], [2.876, 1.287, 7.552], [5.313, 1.755, 12.823], [8.455, 3.114, 7.619], [5.592, 3.574, 5.871], [0.244, 9.087, 14.085], [9.53, 8.482, 6.214], [0.432, 0.506, 7.543], [6.58, 5.996, 5.928], [1.726, 0.815, 5.266], [4.102, 6.368, 12.384], [4.114, 5.325, 6.862], [0.811, 6.047, 8.554], [7.326, 1.817, 5.59], [7.946, 7.534, 11.511], [2.052, 1.848, 15.43], [5.953, 0.869, 11.59], [5.302, 2.746, 14.093], [1.43, 6.865, 7.302], [8.281, 3.927, 14.125], [1.761, 5.754, 6.151], [8.043, 4.648, 11.41], [1.501, 2.259, 12.275], [8.563, 4.352, 5.319], [9.653, 0.079, 16.344], [5.712, 1.647, 7.703], [3.699, 8.097, 10.356], [5.797, 2.002, 6.132], [9.051, 10.192, 9.839], [2.737, 7.598, 7.933], [9.898, 2.016, 5.624], [8.178, 3.067, 22.921], [9.652, 10.066, 24.306], [1.554, 1.271, 21.083], [9.654, 3.066, 24.306], [1.814, 8.316, 23.202], [4.242, 8.345, 20.862], [0.448, 4.814, 24.673], [2.928, 6.566, 22.918], [5.766, 6.937, 15.116], [5.648, 6.568, 22.724], [8.506, 1.317, 24.734], [3.255, 4.816, 24.732], [8.176, 6.569, 22.922], [1.394, 2.708, 18.925], [5.282, 3.068, 20.678], [2.807, 8.36, 19.343], [0.447, 8.317, 24.676], [3.959, 10.13, 19.013], [5.647, 10.066, 22.725], [5.361, 10.055, 20.607], [6.818, 4.938, 21.022], [0.19, 6.547, 20.536], [0.401, 3.065, 22.718], [5.696, 1.316, 24.681], [2.93, 3.066, 22.917], [8.507, 8.318, 24.734], [4.401, 3.065, 24.308], [6.65, 3.144, 19.204], [7.065, 1.317, 23.21], [3.254, 1.317, 24.731], [4.239, 2.592, 18.558], [1.556, 8.371, 21.053], [7.066, 4.817, 23.208], [6.689, 10.006, 19.096], [5.312, 6.534, 20.617], [0.108, 10.04, 20.581], [0.398, 10.065, 22.719], [7.29, 1.501, 17.363], [0.399, 6.567, 22.719], [8.508, 4.819, 24.733], [7.98, 8.31, 19.365], [7.063, 8.318, 23.211], [1.817, 4.814, 23.202], [1.467, 4.814, 20.971], [7.765, 10.207, 16.441], [2.773, 1.256, 19.458], [9.519, 4.814, 20.759], [4.398, 10.066, 24.309], [9.515, 8.274, 20.761], [6.781, 8.272, 21.051], [9.057, 6.524, 18.91], [8.054, 4.777, 19.362], [1.816, 1.317, 23.202], [9.652, 6.567, 24.305], [9.537, 1.303, 20.805], [5.696, 4.816, 24.678], [7.484, 4.689, 17.269], [4.399, 6.565, 24.308], [5.651, 3.065, 22.724], [7.989, 1.281, 19.393], [3.991, 6.718, 19.032], [3.387, 8.172, 17.108], [3.254, 8.316, 24.73], [1.298, 6.974, 18.903], [0.447, 1.317, 24.673], [6.774, 1.293, 21.041], [1.449, 10.096, 18.968], [9.184, 3.04, 19.005], [0.176, 3.079, 20.566], [2.926, 10.066, 22.918], [8.176, 10.067, 22.921], [5.695, 8.316, 24.683], [3.883, 9.437, 13.892], [1.702, 1.678, 9.772], [7.871, 8.266, 17.145], [8.235, 6.366, 16.309], [0.072, 6.481, 13.482], [5.126, 2.142, 15.579], [2.008, 9.715, 12.405], [4.703, 4.972, 17.028], [2.176, 3.152, 14.005], [8.158, 5.562, 14.369], [10.443, 2.272, 16.736], [2.92, 5.584, 10.125], [5.658, 5.676, 13.32], [4.284, 4.734, 20.638], [2.694, 4.77, 18.678], [9.155, 10.05, 19.011], [0.428, 8.654, 16.855], [6.143, 9.905, 12.167], [3.69, 0.049, 16.091], [6.45, 6.767, 18.874], [10.042, 6.634, 16.024], [5.871, 9.783, 15.726], [4.206, 1.348, 20.91], [9.486, 0.344, 12.475], [5.843, 3.198, 17.28], [1.132, 4.589, 14.469], [5.749, 8.936, 13.924], [9.004, 3.006, 15.133], [4.975, 6.945, 17.186], [8.01, 9.567, 14.406]]}, "structure_after_r2SCAN": {"cell_angstrom": [10.5, 10.5, 30.0], "elements": "O O O Si O Si Si Si Si O O O Si O O Si O O Si O Si O O Si O Si O Si O Si O O O O O Si O O Si O Si O O O O O O Si O O O O O O O Si O Si Si Si Si O Si O O O O O Si O O O O Hf O Hf Hf O O O O O O O O O Hf Hf O O O Hf O Hf O O O O Hf O Hf O O O Hf O Hf Hf O O O O Hf Hf Hf O Hf Hf O Hf O O O Hf Hf Hf O O O Hf O Hf O O O O O O O O Hf O O O O O O Zr Sr O Sr O Zr O Sr O Zr O Sr O Sr O Sr O O O O O Zr O Zr O Zr O", "tags": "101001111001011111000011000010001111110101010010000100011110101101010100221221221222211121211122222122112111212212211112111122121221112121111222111111111111111111111111111111", "positions_angstrom": [[6.451, 4.667, 11.689], [8.64, 5.703, 7.546], [2.03, 9.758, 9.242], [5.654, 4.928, 6.736], [6.681, 10.021, 8.846], [5.367, 0.382, 8.668], [9.198, 9.554, 13.333], [3.048, 6.871, 11.102], [1.73, 4.904, 9.267], [6.353, 4.644, 8.182], [8.553, 8.902, 7.428], [1.664, 7.434, 11.648], [1.719, 0.686, 8.527], [8.762, 3.822, 12.588], [8.673, 6.115, 11.459], [8.878, 0.854, 10.941], [4.348, 9.715, 8.152], [9.821, 2.082, 10.564], [2.967, 1.622, 5.958], [2.766, 3.223, 5.647], [8.082, 9.222, 8.925], [2.188, 3.916, 8.016], [7.764, 7.906, 9.83], [0.827, 2.543, 10.816], [8.873, 7.211, 5.399], [7.969, 4.474, 8.393], [9.904, 9.843, 5.387], [2.728, 4.519, 6.6], [8.937, 8.438, 12.157], [0.227, 0.651, 5.928], [0.451, 7.987, 6.768], [4.494, 1.259, 5.464], [6.651, 3.554, 14.226], [7.381, 1.453, 10.988], [8.366, 4.196, 9.889], [3.28, 8.757, 8.888], [0.895, 4.098, 10.386], [6.518, 7.353, 12.308], [8.563, 2.838, 6.005], [4.242, 3.893, 13.521], [8.208, 5.837, 5.975], [4.929, 0.954, 10.133], [2.876, 1.287, 7.552], [5.349, 1.703, 12.657], [8.455, 3.114, 7.619], [5.592, 3.574, 5.871], [0.117, 9.041, 13.904], [9.53, 8.482, 6.214], [0.432, 0.506, 7.543], [6.58, 5.996, 5.928], [1.726, 0.815, 5.266], [4.004, 6.431, 12.322], [4.114, 5.325, 6.862], [0.811, 6.047, 8.554], [7.326, 1.817, 5.59], [7.856, 7.528, 11.41], [1.952, 1.928, 15.359], [5.941, 0.832, 11.417], [5.304, 2.711, 13.883], [1.43, 6.865, 7.302], [8.21, 4.146, 14.104], [1.761, 5.754, 6.151], [8.015, 4.634, 11.381], [1.457, 2.215, 12.254], [8.563, 4.352, 5.319], [9.439, 0.149, 15.793], [5.712, 1.647, 7.703], [3.788, 8.113, 10.275], [5.797, 2.002, 6.132], [9.069, 10.19, 9.804], [2.737, 7.598, 7.933], [9.898, 2.016, 5.624], [7.914, 3.102, 22.465], [9.388, 10.101, 23.85], [1.295, 1.292, 20.636], [9.39, 3.101, 23.85], [1.551, 8.351, 22.747], [3.987, 8.379, 20.413], [0.184, 4.849, 24.217], [2.664, 6.601, 22.462], [5.401, 7.014, 14.778], [5.385, 6.603, 22.268], [8.243, 1.352, 24.278], [2.992, 4.851, 24.276], [7.912, 6.604, 22.466], [1.185, 2.743, 18.533], [4.98, 3.07, 20.237], [2.551, 8.378, 18.902], [0.183, 8.352, 24.22], [3.746, 10.158, 18.563], [5.384, 10.101, 22.269], [5.133, 10.07, 20.148], [6.568, 5.044, 20.56], [-0.043, 6.558, 20.106], [0.138, 3.1, 22.262], [5.432, 1.351, 24.225], [2.666, 3.101, 22.462], [8.244, 8.353, 24.279], [4.138, 3.1, 23.852], [6.438, 3.113, 18.854], [6.801, 1.352, 22.754], [2.991, 1.352, 24.275], [4.022, 2.624, 18.211], [1.297, 8.41, 20.605], [6.803, 4.852, 22.752], [6.493, 10.048, 18.611], [5.057, 6.593, 20.144], [-0.13, 10.073, 20.13], [0.135, 10.1, 22.263], [7.154, 1.577, 16.948], [0.136, 6.602, 22.263], [8.244, 4.854, 24.277], [7.757, 8.354, 18.913], [6.799, 8.353, 22.755], [1.553, 4.85, 22.747], [1.242, 4.85, 20.52], [7.596, 10.218, 16.172], [2.548, 1.282, 19.035], [9.295, 4.828, 20.391], [4.135, 10.101, 23.853], [9.275, 8.294, 20.274], [6.531, 8.322, 20.59], [8.772, 6.456, 18.459], [7.836, 4.704, 19.016], [1.552, 1.352, 22.746], [9.388, 6.602, 23.85], [9.282, 1.315, 20.406], [5.433, 4.851, 24.222], [7.188, 4.718, 17.012], [4.136, 6.6, 23.852], [5.387, 3.1, 22.268], [7.756, 1.318, 19.005], [3.695, 6.722, 18.603], [3.054, 8.222, 16.71], [2.99, 8.351, 24.274], [1.025, 7.006, 18.475], [0.183, 1.352, 24.218], [6.498, 1.279, 20.609], [1.217, 10.147, 18.519], [8.99, 3.038, 18.622], [-0.034, 3.099, 20.153], [2.663, 10.102, 22.462], [7.912, 10.102, 22.466], [5.431, 8.351, 24.227], [3.775, 9.586, 13.608], [1.686, 1.664, 9.775], [7.995, 8.287, 16.765], [8.321, 6.338, 16.214], [0.079, 6.488, 13.244], [4.902, 2.1, 15.313], [1.841, 9.809, 12.201], [4.481, 4.986, 16.601], [2.248, 3.177, 13.898], [7.799, 5.744, 14.204], [10.297, 2.184, 16.508], [2.95, 5.605, 10.057], [5.558, 5.665, 13.196], [4.059, 4.771, 20.178], [2.441, 4.778, 18.18], [8.939, 10.125, 18.533], [0.317, 8.738, 16.382], [6.129, 9.849, 11.917], [3.568, 0.066, 15.874], [6.128, 7.033, 18.327], [10.083, 6.58, 15.717], [5.707, 9.609, 15.585], [3.93, 1.34, 20.514], [9.425, 0.389, 12.405], [5.657, 3.275, 16.916], [1.363, 4.738, 14.187], [5.594, 8.921, 13.679], [9.171, 3.748, 15.268], [4.682, 7.009, 16.754], [7.778, 9.592, 14.143]]}, "run_times": ["melt and quench of 2 cells with the learned potential PET-MAD, 64 runs (174 atoms): 2,868 to 5,263 s each on 4 vCPUs (AMD EPYC, Intel Xeon).", "r²SCAN relaxation, 127 runs (174 atoms): 126 to 1,047 s each on 16 vCPUs (AMD EPYC, Intel Xeon).", "HSE06 single point, 4 runs (174 atoms): 421 to 773 s each on 16 vCPUs (AMD EPYC)."]}